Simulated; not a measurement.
{"formula": "La2FeSi2", "space_group": "C2/m", "property": "altermagnetism and spin splitting", "method": {"name": "r²SCAN", "program": "dft", "known_error": "Its classing of a given order agreed with a second analysis for all 137 antiferromagnets in our tests, so it is as sure as the calculated order and structure."}, "notes": ["In the calculated order, spins are opposed in half of the Fe–Fe pairs at 3.30 Å and in all at 4.29 Å. The real crystal's pattern can be another.", "The remaining notes are on the crystal's structure and ground state.", "r²SCAN puts the magnetic metals Cr, Fe and Co too low in energy beside many of their compounds, so one that has been made can seem unstable, most of all where that element is among its competing phases.", "A non-collinear magnetic order, of which none was calculated, may be lower.", "r²SCAN can give a metal moments that are too large, or that the real one lacks, and can choose the wrong order."], "caution": "The crystal's structure or ground state is in some doubt; see the notes after the results.", "structure": {"cell": {"a": 11.662, "b": 4.288, "c": 10.533, "beta": 119.45}, "sites": [["La", "4i", -0.0002, 0, 0.166], ["La", "4i", 0.1897, 0, 0.6006], ["Fe", "4i", 0.284, 0, 0.1329], ["Si", "4i", 0.3228, 0, 0.9279], ["Si", "4i", 0.4943, 0, 0.3755]], "relaxed_in": "r²SCAN", "starting_structure": "a calculated one from the Alexandria database"}, "values": {"is_altermagnet": false, "largest_spin_moment_within_a_sphere_μB": 2.61}, "ground_state": {"method": "r²SCAN", "program": "dft", "energy_above_hull_meV_per_atom": 69, "magnetic_order": "antiferromagnetic"}, "notes_on_the_results": {"notes": ["It isn't an altermagnet, since a translation takes one spin's atoms to the other's, which makes the two spins' bands the same at every k-point. None of the orders that were searched is one.", "The remaining notes are on the crystal's structure and ground state.", "In its magnetic order, a distortion strains the crystal by up to 0.2% and shifts atoms by up to 0.03 Å, which is averaged out in the structure that is given."]}}